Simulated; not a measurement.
{"formula": "HgInSCl", "space_group": "R3m", "property": "relaxed structure and formation energy", "method": {"name": "r²SCAN+rVV10", "program": "our DFT code", "known_error": "On layered crystals in our tests, it missed measured formation enthalpies by 0.08 eV per atom and volumes by 1.9% on average. Its competing phases and elements may have used any of our builds. Put on one zero, their energies agreed within 0.13 meV per atom in nine of ten, but about one magnetic run in fifty ended in another state."}, "notes": ["The values with spin–orbit coupling rest on a further run, with no atom moved. All the others leave it out. In our tests on six compounds, our DFT code and VASP differed by 0.01 eV per atom on average in the coupling's effect on the formation energy.", "The hull is built from a list of measured and predicted phases of these elements, in the same method. Most of those were relaxed by a learned potential and then loosely by DFT, which in a few left the potential's cell as it was.", "Our list of phases has no other structure of this formula, so none was compared.", "The gap in r²SCAN+rVV10 is typically 20 to 30% too narrow, by our tests."], "values": {"formation_energy_eV_per_atom": -0.735, "energy_above_hull_meV_per_atom": 77, "cohesive_energy_eV_per_atom": 2.68, "band_gap_eV": 1.29, "gap_is_direct": false, "least_direct_gap_eV": 1.62, "density_g_per_cm3": 5.89, "volume_Å3_per_atom": 26.98, "magnetic_order": "none", "formation_energy_with_spin_orbit_eV_per_atom": -0.713, "band_gap_with_spin_orbit_eV": 1.29, "least_direct_gap_with_spin_orbit_eV": 1.61, "dimensions_of_bonding": 2, "is_polar": true, "nearest_neighbours_Å": {"In–S": 2.5, "In–Cl": 2.75, "Hg–S": 3.63}, "neighbours": {"Hg": "3 S at 3.63 Å [HgS₃, with angles of 62°]", "In": "3 S at 2.50 Å and 3 Cl at 2.75 Å", "S": "3 In at 2.50 Å and 3 Hg at 3.63 Å", "Cl": "3 In at 2.75 Å"}, "shortest_distances_of_other_pairs_Å": {"Hg–Cl": 3.71, "Hg–Hg": 3.75, "In–In": 3.75}, "lowest_mixture_of_other_formulas": [{"formula": "InSCl", "space_group": "P2_1/c", "share_of_atoms": 0.75, "formation_energy_eV_per_atom": -1.083, "structure_is_from": "Alexandria"}, {"formula": "Hg", "share_of_atoms": 0.25}], "energy_above_that_mixture_meV_per_atom": 77}, "structure": {"cell": {"a": 3.75, "c": 26.579}, "sites": [["Hg", "3a", 0, 0, 0], ["In", "3a", 0, 0, 0.4897], ["S", "3a", 0, 0, 0.7762], ["Cl", "3a", 0, 0, 0.2199]], "relaxed_in": "r²SCAN+rVV10", "before_relaxation": {"source": "a calculated one from the Alexandria database", "space_group": "Cm", "cell": {"a": 6.843, "b": 3.956, "c": 10.526, "beta": 101.27}, "sites": [["Hg", "2a", 0, 0, 0], ["In", "2a", 0.2046, 0, 0.5705], ["S", "2a", 0.5699, 0, 0.6771], ["Cl", "2a", 0.1329, 0, 0.3446]]}}, "notes_on_the_results": {"notes": ["DFT reaches this structure both by itself and after a learned potential has taken the relaxation's first steps. No distortion of lower symmetry was looked for, except any that an order of spins or orbitals brings, so the crystal may be unstable against one.", "The crystal's relaxation began in space group Cm with 4 atoms in the primitive cell, and ended within 0.03 Å of the higher symmetry of space group R3m.", "Through its 3 S, Hg shares edges with 3 In, and corners with 6 Hg (Hg–S–Hg 62°) and 3 In. Through its 3 S and 3 Cl, In shares edges with 3 Hg and 6 In, and corners with 3 Hg.", "The strongest bonds, judged by their lengths, form layers, and the shortest contact between those is Hg–Cl at 3.71 Å.", "The formation energy is relative to solid Hg, fcc In, orthorhombic S₈ and Cl₂ molecules.", "No moments survive from a start with parallel spins.", "The band gap is indirect, from a point near k = (0.34, 0.32, 0.5) to the zone-boundary point k = (0.5, 0, 0.5). The least direct gap lies at the zone-boundary point k = (0.5, 0, 0.5). Here k is in the reciprocal axes of the conventional cell."]}, "run_times": {"relaxation_and_ground_state": ["The learned potential PET-MAD, first guess at the structure, which DFT may not use (4 atoms): 12 s on 4 vCPUs (Intel Xeon).", "Our DFT code, r²SCAN+rVV10 single point, 4 runs (4 atoms): from 6 s (54 k-points) to 18 s (336 k-points) on 4 vCPUs (Intel Xeon), summing to 55 s.", "Our DFT code, r²SCAN+rVV10 relaxation, 7 runs (4 atoms): from 11 s (72 k-points, 2 steps) to 61 s (192 k-points, 16 steps) on 4 vCPUs (Intel Xeon), summing to 2.9 min.", "Our DFT code, r²SCAN+rVV10 relaxation (4 atoms, 351 k-points, 4 steps): 9 s on 16 vCPUs (AMD EPYC).", "Our DFT code, r²SCAN+rVV10 single point with band energies, 3 runs (4 atoms, 100 k-points): from 12 s (bands at 30 k-points) to 21 s (bands at 166 k-points) on 4 vCPUs (Intel Xeon), summing to 50 s.", "Our DFT code, r²SCAN+rVV10+SOC single point with band energies (4 atoms, 54 k-points, bands at 11 k-points): 17 s on 4 vCPUs (Intel Xeon).", "Together these used 23 vCPU-minutes."]}}